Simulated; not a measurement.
{"formula": "Zn3BeSe4", "space_group": "I-42m", "property": "point defect", "of": {"defect": "Se vacancy"}, "method": {"name": "HSE06 supercell at one k-point, with the atoms held where r²SCAN left them after a search in PBEsol, and corrected for its size", "program": "VASP 6.6.1, with our DFT code for the band gap and the permittivities, and pydefect 0.10.1 for the correction", "known_error": "Seven anion vacancies' levels were 0.5 eV from measured ones on average."}, "notes": ["Charges from +2 to −4 were calculated, in a supercell of 48 atoms whose images lie 10.4 Å apart. There, at one mean-value k-point, away from Γ, VASP relaxed 20 defect structures with PBEsol, and then, with r²SCAN, the best at each charge that the defect held. A relaxation stops, often at its first step in the second functional, once it is predicted to gain under 4 meV more in the first or 8 meV in the second, and that gain is counted. One that runs out of steps may have up to 50 meV left. The size correction (after Kumagai and Oba) uses a static permittivity of 9.0 to 9.1 by axis.", "Only the nearest neighbours are listed, so longer bonds may be left out.", "The remaining notes are on the crystal's structure and ground state.", "The gap in r²SCAN is typically 20 to 30% too narrow, by our tests."], "caution": "Some of these results are doubtful; see the notes after them.", "structure": {"cell": {"a": 5.542, "c": 11.049}, "sites": [["Zn", "2a", 0, 0, 0], ["Zn", "4d", 0, 0.5, 0.25], ["Be", "2b", 0, 0, 0.5], ["Se", "8i", 0.2342, 0.2342, 0.3815]], "relaxed_in": "r²SCAN", "starting_structure": "a calculated one from the Alexandria database"}, "values": {"host_band_gap_eV": 2.98, "stable_charges": [2, 0, -2], "transition_levels": [{"charges": "+2/0", "above_valence_band_eV": 1.34, "below_conduction_band_eV": 1.63}, {"charges": "0/-2", "above_valence_band_eV": 2.7, "below_conduction_band_eV": 0.28}]}, "ground_state": {"method": "r²SCAN", "program": "our DFT code", "energy_above_hull_meV_per_atom": 10, "magnetic_order": "none"}, "notes_on_the_results": {"notes": ["VASP then ran HSE06 on five of the defect's structures and on the perfect cell, with the atoms held. Those are the states that were stable in r²SCAN or might become so, and the hybrid hasn't tested any other charge. The valence-band top is the perfect cell's highest level, moved by r²SCAN's step from its k-point to the true top, and the gap of 3.0 eV is HSE06's by our DFT code.", "As the Fermi level rises through the gap, the defect's charge goes from +2 to 0, then −2. (+2/0) lies 1.34 eV above the valence-band top and 1.63 eV below the conduction-band bottom. It takes more than one electron at once (negative U), and there the charge +1 lies 0.45 eV higher. (0/−2) lies 2.70 eV above the valence-band top and 0.28 eV below the conduction-band bottom. It takes more than one electron at once (negative U), and there the charge −1 lies 0.14 eV higher.", "Counting from the valence-band top, the study from r²SCAN's energies, in the same gap, has (+2/0) at 1.25 eV; (0/−2) at 2.57 eV.", "At a charge of +2, its nearest Be (at first 2.25 Å away) moves about 0.6 Å outwards, and its 3 nearest Zn (at first 2.45 Å away) move about 0.55 Å outwards. At a charge of 0, its nearest Be (at first 2.25 Å away) moves about 0.55 Å outwards, and its 3 nearest Zn (at first 2.45 Å away) move about 0.55 Å inwards. At a charge of −2, one Zn atom nearby moves 1.5 Å towards the site, and then has 1 Be at 2.32 Å, 2 Se at 2.82 Å and 2 Zn at 2.88 to 3.08 Å, while one other Zn atom moves 0.9 Å towards the site.", "That near the conduction-band bottom, and at so high a charge, (0/−2) may not lie in the gap at all, given the error of the correction for the cell's size.", "HSE06 often makes so wide a gap too narrow, by a few tenths of an eV or, in the widest, by over 2 eV, so levels may lie further from one edge or both than is given, and one just inside the true gap may be missed."]}, "run_times": {"this_property": ["Our DFT code, r²SCAN single point (8 atoms, 75 k-points): 7 s on 4 vCPUs (AMD EPYC).", "Our DFT code, HSE06 single point (8 atoms, 75 k-points): 23 s on 16 vCPUs (AMD EPYC).", "Our DFT code, r²SCAN single point with band energies (8 atoms, 147 k-points, bands at 4 k-points): 8 s on 4 vCPUs (AMD EPYC).", "Our DFT code, r²SCAN DFPT Γ-point phonons, permittivity and Born charges with their ground state (8 atoms, 5×5×5 k-mesh, further k-points of its own for the field's response): 26 s on 16 vCPUs (AMD EPYC).", "pydefect, finite-size charge corrections, 26 runs: 2 to 3 s each on 4 vCPUs (AMD EPYC), summing to 54 s.", "Its runs, timed or not, include those on the perfect crystal, and the semilocal search for the defect's structures."]}}